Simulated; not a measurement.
{"formula": "Rb5SiO4(OH)", "space_group": "C2/m", "property": "band gap", "method": {"name": "HSE06, without phonons or spin–orbit coupling, but for the values that name the coupling", "program": "dft"}, "notes": ["Coordinates of k are in the reciprocal axes of the conventional cell."], "values": {"band_gap_eV": 4.29, "gap_type": "indirect", "valence_top_at": "zone-boundary point k = (0, 1, 0)", "conduction_bottom_at": "Γ", "least_direct_gap_eV": 4.35, "least_direct_gap_at": "Γ", "band_gap_with_spin_orbit_eV": 4.29}, "structure": {"cell": {"a": 7.381, "b": 10.773, "c": 11.957, "beta": 106.26}, "sites": [["Rb", "4g", 0, 0.1924, 0], ["Rb", "4i", 0.2311, 0, 0.4694], ["Rb", "4i", 0.2874, 0, 0.8969], ["Rb", "8j", 0.1526, 0.2598, 0.3017], ["H", "4h", 0, 0.2879, 0.5], ["Si", "4i", 0.3294, 0, 0.1957], ["O", "4h", 0, 0.1985, 0.5], ["O", "4i", 0.1084, 0, 0.2019], ["O", "4i", 0.4783, 0, 0.3276], ["O", "8j", 0.1303, 0.3753, 0.875]], "relaxed_in": "r²SCAN", "starting_structure": "a calculated one from the Materials Project"}, "ground_state": {"method": "r²SCAN", "program": "dft", "energy_above_hull_meV_per_atom": 0, "band_gap_eV": 3.36, "magnetic_order": "none"}, "notes_on_the_results": {"notes": ["Spin–orbit coupling doesn't change the gap in r²SCAN on this structure, and so is taken not to change HSE06's."], "on_the_method": {"known_error": "In our tests on crystals other than halides to which it gave 4 to 6 eV, HSE06 missed 14 measured band gaps by 0.4 eV on average, nearly always too narrow, and 28 edges of absorption by as much, either way."}}, "run_times": {"this_property": ["HSE06 single point with band energies (24 atoms, 12 k-points, bands at 5 k-points): 24 s on 16 vCPUs (AMD EPYC).", "r²SCAN+SOC single point with band energies (24 atoms, 24 k-points, with a search for the band edges over many further k-points): 25 s on 16 vCPUs (AMD EPYC).", "Together these used 13 vCPU-minutes.", "Of these, the runs added for a study of the band edges with spin–orbit coupling (methods run: r²SCAN+SOC) used 6.7 vCPU-minutes.", "A calculation may also rest on runs that weren't added for it."]}}